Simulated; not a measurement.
{"formula": "V6W5Mn", "space_group": "Immm", "property": "Bader charges", "method": {"name": "r²SCAN, with Bader's analysis of the density", "program": "our DFT code", "known_error": "In our tests on over 100 crystals, our DFT code's and VASP's mean charges of an element differed by 0.01 e in the median, and by about 0.3 e at most, in perchlorates, where our DFT code's match a calculation with all the electrons."}, "notes": ["Sites are numbered by element in the order of the structure's list, and are given only where an element's atoms differ by 0.05 e or more.", "A Bader charge is not an oxidation state: in a salt it's usually smaller, and in an alloy it also counts how the atoms share the space.", "Our own script averages the atoms' charges, and gives any maximum of the density on a bond between two like atoms of a non-metal or metalloid to those atoms.", "Electrons between the atoms, as in an electride, count as an atom's unless the density has a maximum there.", "The values leave out spin–orbit coupling.", "The remaining notes are on the crystal's structure and ground state.", "r²SCAN can give a metal moments that are too large, or that the real one lacks, and can choose the wrong order."], "values": {"mean_charges_e": {"V": 0.72, "W": -0.81, "Mn": -0.32}, "charges_of_unlike_sites_e": {"W1": -0.86, "W2": -0.73, "W3": -0.85}, "mean_basin_volumes_Å3": {"V": 10.3, "W": 18.9, "Mn": 14.0}}, "structure": {"cell": {"a": 4.298, "b": 6.092, "c": 13.009}, "sites": [["V", "4g", 0, 0.25, 0], ["V", "8l", 0, 0.2504, 0.3334], ["W", "2b", 0, 0.5, 0.5], ["W", "4i", 0, 0, 0.1671], ["W", "4j", 0.5, 0, 0.3356], ["Mn", "2c", 0.5, 0.5, 0]], "relaxed_in": "r²SCAN", "starting_structure": "a calculated one from the Alexandria database"}, "ground_state": {"method": "r²SCAN", "program": "our DFT code", "energy_above_hull_meV_per_atom": 37, "magnetic_order": "antiferromagnetic"}, "run_times": {"this_property": ["Our DFT code, r²SCAN single point with Bader charges (24 atoms, 270 k-points, spin-polarised): 2.3 min on 16 vCPUs (Intel Xeon)."]}}